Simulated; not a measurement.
{"formula": "AgPuO3", "space_group": "Pnma", "property": "effective masses", "method": {"name": "r²SCAN without spin–orbit coupling or phonons, as the bare bands' conductivity masses, averaged over each edge's carriers at 300 K", "program": "The DFT code and BoltzTraP2 26.3.1"}, "notes": ["A carrier's mass is the harmonic mean over directions.", "The distance to the next band is the least at one k-point, among the states within 0.1 eV of the edge.", "A density-of-states mass is that of one band with both spins which would hold as many carriers.", "The moments are held in their order, which a real crystal may have lost at 300 K. Another order, even of nearly the same energy, can halve or double a heavy mass.", "In reality an actinide's 5f bands are much changed by spin–orbit coupling and by correlation, which are left out, so the figures for any edge that is made of them are only a rough guide.", "The remaining notes are on the crystal's structure and ground state.", "A partly filled 5f shell has several states in r²SCAN, and a calculation can end in one that is up to 0.1 eV per atom above the lowest, with another gap and another ranking of the magnetic orders.", "r²SCAN puts the filled 5f levels of plutonium too high and the empty ones too low, so the real gap may be much wider than r²SCAN's, as it was by 1.5 to 2 eV in our tests of three dioxides.", "r²SCAN can choose the wrong magnetic order, or give one to a crystal that really has none."], "caution": "Some of these results are doubtful; see the notes after them.", "values": {"electron_mass_mₑ": 3.9, "electron_masses_by_direction_mₑ": {"along b": 2.9, "along c": 4.3, "along a": 5.4}, "electron_density_of_states_mass_mₑ": 2.8, "effective_density_of_conduction_states_at_300_K_per_cm3": 1.2e+20, "conduction_bottom_at": "Γ", "distance_to_the_next_conduction_band_of_its_spin_eV": 0.0, "distance_to_the_conduction_bottom_of_the_other_spin_eV": 0.85, "hole_mass_mₑ": 3.5, "hole_masses_by_direction_mₑ": {"along a": 2.2, "along c": 3.3, "along b": 11}, "hole_density_of_states_mass_mₑ": 3.2, "effective_density_of_valence_states_at_300_K_per_cm3": 1.4e+20, "valence_top_at": "Γ", "distance_to_the_next_valence_band_of_its_spin_eV": 0.0, "distance_to_the_valence_top_of_the_other_spin_eV": 0.63}, "structure": {"cell": {"a": 6.02, "b": 8.161, "c": 5.694}, "sites": [["Ag", "4c", 0.001, 0.25, 0.4833], ["Pu", "4a", 0, 0, 0], ["O", "4c", 0.4875, 0.25, 0.6201], ["O", "8d", 0.2553, 0.5653, 0.7387]], "relaxed_in": "r²SCAN", "starting_structure": "a calculated one from the Open Quantum Materials Database"}, "ground_state": {"method": "r²SCAN", "program": "dft", "energy_above_hull_meV_per_atom": 75, "magnetic_order": "ferromagnetic"}, "notes_on_the_results": {"notes": ["The gap of these bands, 0.70 eV, is well under HSE06's, 1.87, so their edges may be other states than the real ones, or have other shapes.", "The remaining notes are on the crystal's structure and ground state.", "The crystal's relaxation moved far from the starting structure.", "The ground state's moments on plutonium are the spins alone, without the orbital moments that spin–orbit coupling brings. The real moments on plutonium, and their order, may be quite different, or they may vanish."], "on_the_method": {"known_error": "We have no test on magnets or on bands as narrow as its electrons' and holes', whose masses depend strongly on the functional, and whose real carriers often hop as small polarons."}}, "run_times": {"this_property": ["r²SCAN single point with band energies, 8 runs (20 atoms, 192 k-points, spin-polarised): from 71 s (bands at 160 k-points) to 3.7 min (bands at 253 k-points) on 16 vCPUs, summing to 17 min.", "BoltzTraP2, band interpolation and Boltzmann transport (20 atoms, 18 bands, 533 irreducible k-points): 24 s on 4 vCPUs (Intel Xeon).", "Together these used 4.6 vCPU-hours."]}}